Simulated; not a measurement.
{"material": "amorphous SiO₂/largely crystalline HfO₂ with an oxide layer of 75% Mg and 25% Pr", "family": "dipole layers between amorphous silica and largely crystalline hafnia", "design": {"dopant": "Mg", "codopant": "Pr", "share": 25}, "added_cations_1e14_per_cm2": {"Mg": 5.44, "Pr": 1.81}, "method": "Learned potentials made this structure. NEP89 quenched the two films, and PET-MAD relaxed them, and then, with every mass set to 25 u, melted the middle of the stack at 5000 K, held it at 3200 K for 4.5 ps, cooled it to 1400 K in 9 ps and then to 100 K, and relaxed it. r²SCAN in our DFT code at 500 eV (PAW, Γ point, dipole correction) then relaxed it for up to 12 steps, towards 0.12 eV/Å. Atoms tagged 0 stayed where the potentials put them, and those tagged 2 moved as one body. The undoped stacks' and crystalline oxides' values were calculated beforehand in our DFT code, with the same PAW files. A threshold shift is the vacuum step of a blank, which is the same stack with a layer of HfO₂, less this stack's. The learned potential is poor for open 4f shells, so it melted La in place of Pr, and only the DFT relaxation tells the two apart. There Pr is trivalent, with its 4f electrons held in the core, so their levels are left out of the gap.", "check_against_measurements": "This method missed its check: for six elements, differences between mean shifts were 0.32 V off, where 0.25 was allowed and predicting no change gives 0.44. That supports a large change's direction, and not its size. The other quantities are unchecked. No measured shift was compared for Pr.", "limits": "There is no silicon channel, gate metal or fixed charge, and the layer was put at the interface by hand. The potentials have no explicit long-range electrostatics. PET-MAD's energies favour large dipoles more than r²SCAN's do, so it probably exaggerates differences between layers. The slab's free faces can set its gap. The melt's height is fixed by an assumed volume for each oxide, which the added thickness mostly repeats.", "note": "This is one small glass. Its step scatters from glass to glass by 0.6 to 1.2 V, depending on the layer, so only the mean of many is a prediction. A state's shares are as our DFT code divides it among the atoms, and another division would give other shares.", "caution": "Some of these results are doubtful; see the notes after them.", "zero_of_the_shifts": "The blank only adds HfO₂ to HfO₂, which should shift nothing, yet its vacuum step lies 0.26 ± 0.05 V from that of the stack with no layer, for an unknown cause. So the zero of these shifts is unsure by about that much, and those from the blank were mostly more negative than the measured ones.", "threshold_shift_of_all_cells_V": {"mean": -0.412, "standard_error": 0.072, "cells": 128, "mean_from_the_stack_with_no_layer": -0.147}, "r2SCAN": {"vacuum_step_hafnia_less_silica_eV": -1.252, "slab_gap_eV": 3.777, "highest_filled_state_shares": {"O": 0.94, "Si": 0.04, "Hf": 0.0, "Mg": 0.01, "Pr": 0.0}, "lowest_empty_state_shares": {"O": 0.43, "Si": 0.0, "Hf": 0.49, "Mg": 0.0, "Pr": 0.08}, "threshold_shift_V": -0.176, "largest_force_left_eV_per_angstrom": 0.211, "dopants": {"Mg": {"effective_coordination_number": 4.27, "oxygen_bond_angstrom": 2.011, "share_of_its_oxygens_on_Si": 0.5, "share_of_its_oxygens_on_Hf": 0.6}, "Pr": {"effective_coordination_number": 6.01, "oxygen_bond_angstrom": 2.426, "share_of_its_oxygens_on_Si": 0.18, "share_of_its_oxygens_on_Hf": 0.82}}, "Si_O_Si_bridges": 40, "oxygens_on_one_Si": 16, "O_O_bonds": 0}, "structure_from_the_learned_potentials": {"cell_angstrom": [10.5, 10.5, 28.0], "elements": "O Si Si Si O O O Si O O O Si Si O Si O Si Si Si O Si O O Si O O O Si Si O O O O O Si O O Si O O Si O O O O Si O O Si O O O O Si O Si O O O Si Si O O Si O O O O O O O O O O O O O O O Hf O O O Hf O O O Hf O O Hf O Hf O O O O Hf O O O Hf O O Hf O O Hf Hf Hf O O O Hf O Hf O O O O O Hf Hf Hf Hf O O O Hf Hf O O Hf O O O Hf Hf Hf O Hf O O O O Mg O Mg O O Mg Mg O Pr Mg Mg O Pr O O O", "tags": "00111100000110111001000110100110001110100111110011010100111110001101111012212111111212121221211121122221122121122121221212122111122212221121222111111111111111111", "positions_angstrom": [[3.377, 3.662, 5.68], [4.443, 4.417, 6.664], [7.181, 6.594, 8.851], [2.291, 3.26, 15.708], [10.375, 8.163, 12.079], [1.614, 4.431, 16.69], [4.053, 10.207, 8.128], [3.452, 9.07, 7.126], [10.32, 10.194, 5.493], [0.429, 7.787, 6.777], [9.6, 4.135, 6.991], [3.606, 0.733, 12.178], [4.802, 9.727, 9.633], [0.727, 4.237, 5.036], [7.125, 5.263, 11.744], [4.319, 0.326, 10.742], [0.791, 7.319, 11.073], [1.226, 7.245, 8.125], [0.24, 4.218, 8.11], [1.515, 9.769, 15.659], [5.361, 7.169, 6.608], [0.87, 9.965, 7.948], [9.397, 2.346, 5.002], [9.306, 9.221, 12.705], [0.706, 1.376, 9.75], [4.699, 8.564, 6.221], [8.084, 9.295, 11.532], [9.644, 3.925, 5.404], [10.428, 0.563, 8.623], [2.112, 1.322, 11.912], [9.086, 10.364, 9.289], [4.219, 6.012, 6.541], [7.773, 5.666, 7.636], [6.551, 6.678, 5.616], [1.438, 2.3, 10.84], [4.999, 3.214, 10.338], [10.048, 3.918, 9.528], [0.819, 9.331, 6.448], [2.431, 7.119, 14.768], [2.749, 7.837, 7.963], [1.814, 3.294, 5.883], [0.492, 5.732, 11.257], [4.525, 1.872, 12.794], [9.414, 3.741, 18.031], [6.383, 3.973, 12.408], [4.268, 9.396, 17.693], [6.019, 4.172, 6.271], [0.948, 5.666, 8.221], [7.954, 9.354, 9.885], [6.441, 9.916, 9.539], [9.992, 1.498, 7.37], [2.328, 7.561, 11.444], [1.41, 1.772, 5.472], [3.846, 4.071, 9.755], [2.364, 9.515, 5.997], [7.235, 5.285, 6.126], [4.314, 6.303, 12.449], [2.374, 3.419, 10.193], [0.596, 7.782, 9.533], [10.097, 4.419, 11.075], [3.776, 6.938, 11.056], [4.112, 3.984, 8.188], [5.928, 7.349, 8.136], [10.37, 1.303, 5.788], [6.818, 5.709, 10.17], [0.285, 3.076, 11.792], [1.483, 3.366, 7.48], [8.139, 7.84, 9.311], [4.55, 8.248, 10.353], [8.744, 2.358, 14.721], [3.689, 5.685, 10.044], [8.346, 4.826, 5.01], [8.762, 6.608, 19.33], [3.476, 5.388, 21.18], [10.475, 0.137, 21.177], [10.379, 1.321, 17.108], [6.975, 7.915, 20.99], [5.306, 1.273, 19.393], [2.883, 2.153, 16.79], [3.583, 2.15, 18.852], [7.591, 7.649, 16.622], [1.676, 1.642, 19.268], [3.405, 8.036, 17.673], [10.476, 3.914, 22.566], [5.307, 6.63, 19.33], [8.724, 2.62, 22.937], [8.541, 1.541, 19.377], [1.725, 1.251, 21.459], [7.415, 0.273, 16.592], [5.224, 7.873, 22.945], [3.476, 3.913, 22.562], [8.286, 9.235, 18.642], [5.227, 1.25, 21.46], [10.038, 5.165, 14.921], [1.664, 6.499, 19.255], [0.546, 9.407, 18.295], [3.474, 2.662, 20.976], [1.552, 0.338, 17.333], [5.905, 5.073, 14.907], [1.729, 5.06, 22.996], [3.475, 0.135, 21.174], [8.725, 6.506, 21.477], [1.725, 2.62, 22.93], [6.674, 0.208, 13.483], [0.989, 6.053, 15.767], [8.726, 10.317, 22.993], [10.476, 5.39, 21.184], [7.086, 7.536, 18.526], [10.474, 9.17, 22.572], [3.235, 9.088, 14.835], [1.066, 2.614, 14.907], [5.225, 2.619, 22.932], [10.468, 2.666, 20.978], [5.491, 4.142, 16.758], [5.226, 5.059, 22.995], [3.599, 6.188, 18.49], [10.466, 7.917, 20.991], [8.723, 7.874, 22.952], [7.116, 6.581, 12.686], [6.974, 2.663, 20.977], [3.351, 0.053, 18.365], [8.725, 1.253, 21.462], [7.053, 0.436, 18.559], [5.228, 6.502, 21.473], [6.977, 3.912, 22.565], [4.204, 5.831, 16.619], [4.156, 4.037, 18.406], [6.672, 2.623, 17.779], [7.07, 1.357, 14.964], [3.476, 9.168, 22.569], [6.977, 5.388, 21.182], [1.727, 10.316, 22.99], [7.73, 3.737, 18.945], [5.224, 10.315, 22.991], [1.723, 7.874, 22.944], [8.727, 5.061, 22.997], [4.293, 6.209, 14.459], [0.032, 7.63, 18.911], [6.976, 9.168, 22.571], [10.406, 7.199, 16.9], [1.726, 6.503, 21.474], [6.976, 0.135, 21.177], [3.473, 7.913, 20.988], [5.063, 7.998, 14.442], [6.919, 5.18, 17.737], [4.981, 3.456, 13.761], [8.666, 4.651, 11.701], [6.597, 8.729, 13.23], [3.4, 9.959, 13.124], [8.564, 8.516, 14.009], [10.342, 2.247, 18.936], [9.948, 3.088, 16.141], [9.928, 0.1, 13.135], [7.972, 6.2, 14.871], [10.349, 1.909, 13.549], [5.944, 2.229, 11.524], [5.72, 9.233, 18.405], [9.285, 9.414, 16.306], [3.342, 4.078, 14.747], [5.611, 2.595, 15.398], [4.396, 9.95, 16.166]]}, "structure_after_r2SCAN": {"cell_angstrom": [10.5, 10.5, 28.0], "elements": "O Si Si Si O O O Si O O O Si Si O Si O Si Si Si O Si O O Si O O O Si Si O O O O O Si O O Si O O Si O O O O Si O O Si O O O O Si O Si O O O Si Si O O Si O O O O O O O O O O O O O O O Hf O O O Hf O O O Hf O O Hf O Hf O O O O Hf O O O Hf O O Hf O O Hf Hf Hf O O O Hf O Hf O O O O O Hf Hf Hf Hf O O O Hf Hf O O Hf O O O Hf Hf Hf O Hf O O O O Mg O Mg O O Mg Mg O Pr Mg Mg O Pr O O O", "tags": "00111100000110111001000110100110001110100111110011010100111110001101111012212111111212121221211121122221122121122121221212122111122212221121222111111111111111111", "positions_angstrom": [[3.377, 3.662, 5.68], [4.443, 4.417, 6.664], [7.198, 6.616, 8.852], [2.635, 3.795, 15.555], [10.479, 8.393, 12.036], [1.858, 4.87, 16.548], [4.053, 10.207, 8.128], [3.452, 9.07, 7.126], [10.32, 10.194, 5.493], [0.429, 7.787, 6.777], [9.6, 4.135, 6.991], [3.675, 0.877, 12.081], [4.825, 9.819, 9.591], [0.727, 4.237, 5.036], [7.278, 5.331, 11.752], [4.409, 0.466, 10.668], [0.819, 7.407, 11.067], [1.226, 7.245, 8.125], [0.24, 4.218, 8.11], [1.9, 10.397, 15.512], [5.361, 7.169, 6.608], [0.87, 9.965, 7.948], [9.397, 2.346, 5.002], [9.462, 9.542, 12.588], [0.706, 1.414, 9.726], [4.699, 8.564, 6.221], [8.16, 9.546, 11.503], [9.644, 3.925, 5.404], [10.428, 0.563, 8.623], [2.137, 1.314, 11.827], [9.092, 10.383, 9.245], [4.219, 6.012, 6.541], [7.773, 5.666, 7.636], [6.551, 6.678, 5.616], [1.506, 2.337, 10.768], [5.159, 3.289, 10.371], [10.095, 3.92, 9.53], [0.819, 9.331, 6.448], [2.828, 7.609, 14.672], [2.749, 7.837, 7.963], [1.814, 3.294, 5.883], [0.4, 5.849, 11.282], [4.453, 2.085, 12.741], [9.886, 4.485, 17.846], [6.441, 4.143, 12.483], [4.783, 10.113, 17.457], [6.019, 4.172, 6.271], [0.948, 5.666, 8.221], [7.956, 9.41, 9.859], [6.462, 9.956, 9.498], [9.992, 1.498, 7.37], [2.37, 7.532, 11.435], [1.41, 1.772, 5.472], [3.974, 4.094, 9.771], [2.364, 9.515, 5.997], [7.235, 5.285, 6.126], [4.599, 6.581, 12.339], [2.501, 3.415, 10.159], [0.609, 7.819, 9.521], [10.147, 4.455, 11.06], [3.853, 7.033, 10.985], [4.112, 3.984, 8.188], [5.928, 7.349, 8.136], [10.37, 1.303, 5.788], [6.89, 5.743, 10.178], [0.454, 3.188, 11.753], [1.483, 3.366, 7.48], [8.137, 7.884, 9.327], [4.508, 8.357, 10.247], [9.176, 2.93, 14.578], [3.768, 5.706, 10.063], [8.346, 4.826, 5.01], [9.266, 7.362, 19.142], [4.005, 6.151, 20.975], [11.004, 0.9, 20.972], [10.824, 2.0, 16.966], [7.504, 8.678, 20.785], [5.83, 2.008, 19.176], [3.36, 2.784, 16.627], [4.07, 2.818, 18.676], [8.064, 8.31, 16.493], [2.164, 2.33, 19.087], [3.986, 8.702, 17.344], [11.005, 4.677, 22.361], [5.818, 7.37, 19.127], [9.253, 3.383, 22.732], [9.036, 2.284, 19.173], [2.255, 2.014, 21.255], [7.849, 0.914, 16.28], [5.754, 8.636, 22.74], [4.005, 4.676, 22.358], [8.792, 9.999, 18.399], [5.756, 2.013, 21.255], [10.429, 5.731, 14.766], [2.203, 7.212, 19.048], [1.022, 10.067, 18.095], [4.003, 3.424, 20.771], [1.996, 1.016, 17.162], [6.346, 5.689, 14.884], [2.259, 5.823, 22.792], [4.005, 0.898, 20.969], [9.255, 7.269, 21.272], [2.254, 3.383, 22.725], [6.958, 1.052, 13.127], [1.395, 6.561, 15.638], [9.255, 11.08, 22.789], [11.006, 6.153, 20.979], [7.585, 8.295, 18.37], [11.004, 9.933, 22.367], [3.596, 9.532, 14.854], [1.501, 3.035, 14.725], [5.755, 3.382, 22.727], [10.997, 3.428, 20.774], [5.928, 4.746, 16.616], [5.755, 5.822, 22.79], [4.116, 6.866, 18.317], [10.996, 8.68, 20.786], [9.252, 8.637, 22.747], [7.531, 6.668, 12.59], [7.504, 3.426, 20.772], [3.829, 0.71, 18.164], [9.254, 2.016, 21.257], [7.562, 1.181, 18.287], [5.757, 7.265, 21.268], [7.506, 4.675, 22.36], [4.5, 6.341, 16.453], [4.647, 4.712, 18.311], [7.236, 3.257, 17.5], [7.432, 2.083, 14.739], [4.005, 9.931, 22.364], [7.507, 6.151, 20.977], [2.256, 11.078, 22.786], [8.213, 4.416, 18.744], [5.754, 11.078, 22.786], [2.252, 8.637, 22.739], [9.257, 5.824, 22.793], [4.71, 6.695, 14.313], [0.548, 8.299, 18.704], [7.505, 9.931, 22.366], [10.894, 7.834, 16.706], [2.255, 7.266, 21.269], [7.506, 0.898, 20.972], [4.003, 8.676, 20.783], [5.461, 8.499, 14.324], [7.348, 5.811, 17.578], [4.928, 3.696, 13.605], [8.69, 4.489, 11.631], [6.771, 9.581, 13.285], [3.648, 10.077, 13.004], [8.668, 9.03, 13.942], [10.849, 3.003, 18.736], [10.39, 3.745, 15.946], [10.129, 0.409, 13.036], [8.354, 6.778, 14.738], [10.718, 2.187, 13.508], [6.126, 2.319, 11.649], [6.223, 9.986, 18.188], [9.724, 10.023, 16.113], [3.592, 4.69, 14.575], [5.898, 3.181, 15.255], [4.862, 10.645, 15.918]]}, "notes_on_the_results": {"known_limit": "Where our DFT code holds a lanthanide's 4f shell in the core, it uses pslibrary's PAW files with an added f projector. That projector was set by agreement with VASP, so a repeat in VASP isn't wholly independent. "}, "run_times": ["melt and quench of 2 cells with the learned potential PET-MAD, 64 runs (161 atoms): 2,188 to 4,863 s each on 4 vCPUs (AMD EPYC, Intel Xeon).", "r²SCAN relaxation in our DFT code, 128 runs (161 atoms): 121 to 919 s each on 16 vCPUs (AMD EPYC, Intel Xeon).", "HSE06 single point in our DFT code, 4 runs (161 atoms): 596 to 662 s each on 16 vCPUs (AMD EPYC)."]}